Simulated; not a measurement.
{"formula": "Na2PuAgSb2", "space_group": "Pmc2_1", "property": "Mössbauer parameters", "of": {"nucleus": "121Sb"}, "method": {"name": "r²SCAN+rVV10", "program": "dft", "known_error": "In our tests its isomer shifts missed 16 measured ones by 0.5 mm/s on average, and its quadrupole couplings missed 83 measured ones of various elements, three of them Sb's, by 10% in the median."}, "notes": ["The parameters are for atoms at rest. Velocities are for the γ ray of 37.13 keV. The coupling is eQVzz, for the ground level's tabulated quadrupole moment Q of −543 mb (Stone, IAEA, INDC(NDS)-0833, 2021). A site's number counts its element's sites in the structure's order.", "The hyperfine field rests on the calculated magnetic order, leaves out its orbital and dipolar parts, and isn't given as a value. At Sb in Pd₂MnSb it was 15% too large (Phys. Rev. C 13, OSTI 7362589).", "The isomer shift is against InSb, from the density at the nucleus by a straight line that is fitted to the measured shifts of 16 sites. In our tests that line put InSb itself at +0.47 mm/s, and not at zero. How well it ranks similar crystals hasn't been tested.", "Spin–orbit coupling is left out, which can move the gradients at and beside Pu and Sb. In our tests it moved some heavy elements' by next to nothing, and Bi's in Bi₂Se₃ by over half.", "The gradients are those of the magnetic state, whose order, uneven filling of the orbitals or slight distortion can give a site a gradient or an asymmetry that the structure's symmetry forbids.", "The remaining notes are on the crystal's structure and ground state.", "A partly filled 5f shell has several states in r²SCAN, and a calculation can end in one that is up to 0.1 eV per atom above the lowest, with another gap and another ranking of the magnetic orders. In our tests, r²SCAN's volumes for metals with moments on plutonium ran from 6% too small to 10% too large.", "The ground state's moments on plutonium are the spins alone, without the orbital moments that spin–orbit coupling brings. The real moments on plutonium, and their order, may be quite different, and in many such metals they vanish.", "DFT can miss strong correlation in the 5f bands of plutonium, so the real states at the Fermi level may be quite different.", "r²SCAN+rVV10 can give a metal moments that are too large, or that the real one lacks, and can choose the wrong order."], "structure": {"cell": {"a": 4.665, "b": 8.887, "c": 7.594}, "sites": [["Na", "2a", 0, 0.1588, 0], ["Na", "2b", 0.5, 0.0708, 0.3235], ["Pu", "2a", 0, 0.4593, 0.3615], ["Ag", "2b", 0.5, 0.3157, 0.7073], ["Sb", "2a", 0, 0.1726, 0.5954], ["Sb", "2b", 0.5, 0.3765, 0.0864]], "relaxed_in": "r²SCAN+rVV10", "starting_structure": "a calculated one from the Alexandria database"}, "values": {"sites": {"Sb1": {"isomer_shift_mm_per_s": 1.11, "quadrupole_coupling_mm_per_s": 6.82, "Vzz_1e21_V_per_m2": -15.5, "asymmetry": 0.18, "Vzz_axis": "towards a neighbouring Pu", "contact_hyperfine_field_T": null}, "Sb2": {"isomer_shift_mm_per_s": 1.17, "quadrupole_coupling_mm_per_s": -6.29, "Vzz_1e21_V_per_m2": 14.3, "asymmetry": 0.42, "Vzz_axis": "at 15° to its shortest bond (to Ag)", "contact_hyperfine_field_T": null}}, "mean_isomer_shift_mm_per_s": 1.14}, "ground_state": {"method": "r²SCAN+rVV10", "program": "dft", "energy_above_hull_meV_per_atom": 9, "magnetic_order": "antiferromagnetic"}, "notes_on_the_results": {"notes": ["At Sb1 the calculation gives a contact hyperfine field of size 3.3 T.", "At Sb2 the calculation gives a contact hyperfine field of size 20.3 T.", "By Löwdin's projections, Sb1's valence shell holds 1.64 s and 4.27 p electrons, of which the p orbital along the axis of Vzz holds 1.48 electrons, and the two across it 1.39 each on average; Sb2's valence shell holds 1.50 s and 3.94 p electrons, of which the p orbital along the axis of Vzz holds 1.28 electrons, and the two across it 1.33 each on average. These counts move charge from anions to cations, so they compare only between sites with like neighbours, and to about 0.03 electron. In our tests an imbalance of under 0.2 electron followed the gradient poorly. In a few test crystals an s electron was worth about −19 mm/s of shift, and a p electron +1.", "The remaining notes are on the crystal's structure and ground state.", "Spin–orbit coupling takes the ground state's density of states at the Fermi level from 0.23 to 0.11 per eV per atom."]}, "run_times": {"this_property": ["r²SCAN+rVV10 single point with electric field gradients, 2 runs (24 atoms, spin-polarised): 3.6 min (140 k-points) and 12 min (294 k-points) on 16 vCPUs (Intel Xeon).", "r²SCAN+rVV10 single point (24 atoms, 140 k-points, spin-polarised): 4.8 min on 16 vCPUs (Intel Xeon).", "Together these used 5.4 vCPU-hours."]}}